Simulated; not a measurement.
{"film": "amorphous In–Ga–Zn oxide (In:Ga:Zn = 10:1:1)", "defect": "one H in an oxygen vacancy", "series": "Single H atoms in oxygen vacancies in amorphous In–Ga–Zn oxide (In:Ga:Zn = 10:1:1), from site to site", "method": "Plane-wave PAW DFT in our DFT code, at the one k-point (¼, ¼, ¼) and at the film's own fixed lattice. r²SCAN found the structures, with the middle of a smooth cutoff at 330 eV in the searches and then at 540 eV. HSE06, DD-PBE0 and HISS are single points at those structures, at 510 eV. DD-PBE0 has 1/ε∞ = 0.25 of exact exchange, by the film's calculated ε∞, and HISS is a double range-separated hybrid. An even number of electrons was relaxed without spin, and then tested for a lower magnetic state in r²SCAN, but in the hybrids only at saddles with a narrow gap. \"HSE06, relaxed\" is no single point, but has each structure converged again in HSE06. At each charge DFT relaxed starting structures about the site, and for a full shell that stayed there a learned potential proposed more. The lowest form at the site was taken, which needn't be the lowest in the cell. Where hops were searched, it then settled, step by step, into any lower minimum that it reaches with its electrons kept, either over less than 0.2 eV or, if that minimum is no hop away, by a way no higher than its lowest hop. Values are for the settled form unless they say otherwise. Only forms with the H on metal were searched, and a hydroxyl beside trapped electrons may lie lower. Further electrons count as the defect's if a metal within 4.2 Å of the H has a good share of them, so their trap may be a new bond beside it. Some starts at −1 moved metals or an O by 1 to 3 Å to make room for one, and how fast such a form arises is unknown. The learned potential followed up only the first round of those starts, and only where that gave a new or lower form. A formation energy has the Fermi level at the conduction edge, counts O from ½O₂ and H from ½H₂ at rest, and has Kumagai and Oba's correction for a charge's images. A level (q/q′) is the Fermi level at which those charges tie. Levels are counted from the same method's conduction edge in the perfect cell, with its atoms at rest, so a negative one is in the gap and a positive one in the band. That edge is at Γ, from a 2×2×2 mesh. Electrons that spread over more than a quarter of the atoms are the band's, and give no value. Atoms' shares and charges, lengths and harmonic wavenumbers are r²SCAN's. A free energy adds the ideal gas and three modes for each atom that comes or goes, and no other change in the film's vibrations or edges. To see whether the glass itself had relaxed, each full shell's form was undone, with any missing O put back in the best of up to 25 holes. A form one hop away wasn't, and may include such a gain. It's the end of one of the lowest few hops, and others may end lower. In, Ga and Zn count as bonded to O within 2.65, 2.35 and 2.5 Å, and to H within 2.45, 2.2 and 2.25. A bond to O is broken or made if it passes that by 0.15 Å on both sides. Coordinates are in Å from the O, the vacant site, the H or the middle of two H.", "film's_making": "The film is modelled by 7 cubic, periodic and stoichiometric cells of 177 atoms, with no surface and no hydrogen of their own. A learned potential cooled each from a melt, at 30 K/ps from 1,900 to 700 K, at no pressure. Most compositions were cooled more slowly, but those like this one then tend to crystallise. 1 more of this film's cells was dropped for beginning to crystallise. r²SCAN relaxed the cells to zero pressure, though a cube keeps a shear stress of about 1 GPa, and aged them: it put a vacancy (neutral, and +2) or a proton at each O, or a hydride beside each metal atom, relaxed, undid that and relaxed again, and kept any form that was over 0.04 eV lower with no O–O or metal–metal bond. A wider search can still find lower ones. A sputtered or ALD film isn't made so, and its structure may differ.", "known_errors": "At 34 sites r²SCAN's search was repeated with twice the effort and another seed. Of their 60 forms, 49 kept their energy within 0.05 eV. Seven came out lower, by up to 0.4 eV (about 30% of r²SCAN's gap), and four higher, by up to 0.75. Forms in five compositions were relaxed again in cells eight times as large, in r²SCAN at the lower cutoff and with no new search. Some bare vacancies then gave their electrons to the band, and fell by 0.4 to 1.5 eV (30% of r²SCAN's gap or more), so the small cell can hold forms that a film wouldn't. They were all three neutral ones whose filled level lay within 0.3 eV of the conduction edge, three of 13 from there to 0.7, and seven of nine at +1 within 0.6, but none of 13 deeper forms. With electrons kept at the defect, 39 levels moved by 0.05 eV (root mean square; 4% of that gap), and 81 formation energies by 0.06, but 20 others, in which more than five atoms move over 0.5 Å, by 0.18 (15%). At the same structures, 16 r²SCAN levels differed in VASP by 0.04 eV, and 40 formation energies by 0.07 (root mean squares; 3 and 5% of the gap). From each method's conduction edge, 29 levels lay on average 0.57 eV higher in r²SCAN than in the RPA with G₀W₀'s edge, and 0.40 higher in HSE06 (19 and 14% of G₀W₀'s gap). DD-PBE0's and HISS's differed from the RPA's by 2 and 5% of it (root mean squares), though their gaps are 17% wider. Those tests were made before starts that rearrange the film were added at −1. With about twice the starts, that form's energy then stayed within 0.05 eV at 11 of 16 sites, fell at two, by up to 0.7 eV (about half of r²SCAN's gap), and rose at three, by up to 0.5. In cells eight times as large, 20 forms with two electrons trapped beside one H were relaxed again too. Five of the nine whose filled level lay over r²SCAN's conduction edge or within 0.3 eV of it gave them to the band, but none of 11 deeper ones. With their electrons kept, their levels moved by 0.05 eV (root mean square; 3% of r²SCAN's gap). ", "lab_check": "We found no measured thermodynamic level or formation energy of this defect in an amorphous film, so those and their trends with composition are unchecked. In crystalline ZnO, r²SCAN makes H on an O site a shallow donor, as is observed. Five of hydrogen's harmonic wavenumbers in crystalline ZnO and In₂O₃ were 5.3% from measured ones in r²SCAN (root mean square, with the stretches' anharmonicity taken out), which just misses our bar of 5%. This defect's two were 8% low and 5% high. HSE06's gap of amorphous InGaZnO₄ is 21% under measured ones, and DD-PBE0's and HISS's are 8 to 9% over.", "cell": {"atoms": "In60 Ga6 Zn6 O105", "side_Å": 13.31, "film's_density_g/cm³": 6.57}, "site": "cell 2, site 77 (In2GaZn), an O that was chosen at random, apart from its cell's others", "that_O_in_the_perfect_film": {"its_metals_(and_how_many_O_each_has)": "Zn at 1.97 Å (4 O), In at 2.13 Å (6 O), Ga at 2.15 Å (5 O), In at 2.21 Å (5 O)", "Bader_charge_e": -1.29, "electron's_potential_energy_over_the_mean_at_O_eV": 0.16, "atoms_within_3.5_Å_xyz": "O 0.00 0.00 0.00; Zn -0.39 -1.20 1.52; In 0.86 0.22 -1.93; Ga 1.82 0.56 0.99; In -0.91 2.01 0.13; O 0.65 1.97 1.54; O 2.21 -1.33 0.98; O 2.46 1.15 -0.69; O 0.21 2.33 -1.77; O -2.31 -0.90 1.98; O -2.41 -1.78 -1.11; O -2.80 1.47 0.72; O -0.63 -3.10 0.92; O 1.99 -1.57 -2.18; O -0.90 0.34 -3.21; O 0.67 -0.93 3.27"}, "cell's_gap_eV": {"r²SCAN": 1.1, "HSE06": 2.11, "DD-PBE0": 2.8, "HISS": 3.0, "HSE06, relaxed": 2.17}, "calculated_static_permittivity_in_the_correction": 14.6, "charges": [{"charge": "+1", "starting_structures": "28", "hydrogen_is": "H on metal", "hydrogen": [{"nearest_O_Å": 2.698, "its_metals": "In at 1.92 Å (5 O), In at 2.15 Å (4 O)", "Bader_charge_e": -0.47}], "from_the_chosen_site_Å": 0.51, "film's_change": {"furthest_move": "Zn by 0.39 Å", "bonds_broken": "1 Zn–O", "bonds_made": "1 Zn–O"}, "atoms_within_3.5_Å_xyz": "H 0.00 0.00 0.00; In 1.11 0.20 -1.55; In -0.64 2.00 0.47; Zn 0.03 -1.35 2.12; O 0.94 1.73 1.85; O 0.49 2.34 -1.38; Ga 2.35 0.54 1.44; O -2.09 -1.79 -0.71; O 2.70 1.07 -0.30; O 2.19 -1.34 1.40; O -0.64 0.34 -2.85; O -2.47 1.40 1.13; O -1.88 -0.93 2.36; O 2.23 -1.59 -1.75; In -3.31 -0.54 0.55; O -0.32 -3.13 1.31", "H's_wavenumbers_cm⁻¹": [1183, 820, 662], "formation_energy_eV": {"r²SCAN": 2.61, "HSE06": 2.58, "DD-PBE0": 2.89, "HISS": 3.17, "HSE06, relaxed": 2.61}, "of_which_the_images'_correction_in_r²SCAN_eV": 0.09, "to_add_for_a_free_energy_eV": {"for its H, against 0.05 bar of H₂": {"100 °C": 0.28, "250 °C": 0.4}, "note": "Those two gases can't be in equilibrium together. In H₂, water sets a far lower potential for O, which wasn't calculated."}}, {"charge": "0", "starting_structures": "2, of which 1 gave electrons to the conduction band", "hydrogen_is": "H on metal", "hydrogen": [{"nearest_O_Å": 2.472, "its_metals": "Zn at 1.71 Å (3 O), In at 2.14 Å (4 O), In at 2.40 Å (6 O)", "Bader_charge_e": -0.46}], "trapped_electrons": {"of_the_highest_filled_level": "Ga with 3 O has 24% (and gains 0.43 e), Ga with 4 O has 17% (and gains 0.29 e)", "closest_of_those_metals": "Ga–Ga at 2.99 Å, against 3.11 in the perfect film"}, "from_the_chosen_site_Å": 0.43, "film's_change": {"furthest_move": "O by 3.02 Å", "move_over_0.5_Å": "5 O and 1 Zn", "bonds_broken": "1 In–O, 1 Ga–O and 3 Zn–O", "bonds_made": "4 In–O"}, "trapped_electrons'_Kohn–Sham_level_eV": {"r²SCAN": -0.53, "HSE06": -1.1, "DD-PBE0": -1.76, "HISS": -1.77, "HSE06, relaxed": -0.99}, "formation_energy_eV": {"r²SCAN": 6.75, "HSE06": 6.76, "DD-PBE0": 6.77, "HISS": 7.21, "HSE06, relaxed": 6.74}}, {"charge": "−1", "starting_structures": "104, of which 90 gave electrons to the conduction band, 1 trapped their charge elsewhere in the film and 3 went to another place or bonding", "hydrogen_is": "H on metal", "hydrogen": [{"nearest_O_Å": 2.491, "its_metals": "Zn at 1.68 Å (3 O), In at 2.13 Å (4 O)", "Bader_charge_e": -0.46}], "trapped_electrons": {"of_the_highest_filled_level": "Ga with 3 O has 18% (and gains 0.62 e), Ga with 3 O has 17% (and gains 0.60 e)", "closest_of_those_metals": "Ga–Ga at 2.51 Å, against 3.11 in the perfect film"}, "from_the_chosen_site_Å": 0.43, "film's_change": {"furthest_move": "O by 3.08 Å", "move_over_0.5_Å": "5 O, 1 Ga and 2 Zn", "bonds_broken": "2 In–O, 2 Ga–O and 3 Zn–O", "bonds_made": "4 In–O"}, "atoms_within_3.5_Å_xyz": "H 0.00 0.00 0.00; Zn 0.13 -0.70 1.52; In -0.59 2.05 0.00; O 1.07 1.82 1.32; In 1.22 0.16 -2.19; O 0.15 -1.64 -1.94; Ga 2.50 0.64 0.85; O -1.77 -0.94 1.87; O 2.41 -1.23 0.85; O -2.43 1.41 0.61; O 0.45 2.24 -1.90; O 2.72 1.10 -0.92; Ga -0.63 -3.05 -0.83; In -3.19 -0.72 0.08; O -2.24 -2.19 -1.10; O 1.11 -0.81 3.20", "H's_wavenumbers_cm⁻¹": [1252, 929, 719], "trapped_electrons'_Kohn–Sham_level_eV": {"r²SCAN": -0.64, "HSE06": -1.28, "DD-PBE0": -1.95, "HISS": -1.93, "HSE06, relaxed": -1.33}, "formation_energy_eV": {"r²SCAN": 6.57, "HSE06": 6.35, "DD-PBE0": 6.05, "HISS": 6.39, "HSE06, relaxed": 6.31}, "of_which_the_images'_correction_in_r²SCAN_eV": 0.03, "to_add_for_a_free_energy_eV": {"note": "Those two gases can't be in equilibrium together. In H₂, water sets a far lower potential for O, which wasn't calculated."}}], "level_(+1/−1)_from_the_conduction_edge_eV": {"r²SCAN": 1.98, "HSE06": 1.88, "DD-PBE0": 1.58, "HISS": 1.61, "HSE06, relaxed": 1.85}, "stable_charge_at_the_conduction_edge,_before_any_hop": {"r²SCAN": "+1", "HSE06": "+1", "DD-PBE0": "+1", "HISS": "+1", "HSE06, relaxed": "+1"}, "those_methods_agree_on_it": true, "formation_energy_of_this_site's_vacancy_with_no_H,_before_any_settling_elsewhere,_by_charge_eV": {"+2": {"r²SCAN": 2.27, "HSE06": 2.36, "DD-PBE0": 2.98, "HISS": 3.37, "HSE06, relaxed": 2.4}}, "energy_of_filling_it_from_H₂,_for_each_H,_with_electrons_at_the_conduction_edge_eV": {"from charge +2 to +1": {"r²SCAN": 0.33, "HSE06": 0.22, "DD-PBE0": -0.09, "HISS": -0.2, "HSE06, relaxed": 0.21}}, "notes": ["At charge 0, in r²SCAN, the highest filled level lies over the conduction edge or within 0.6 eV of it, so in a larger cell the band may take its electrons.", "At charge −1, a start whose charge was trapped further off, and so doesn't count as this defect's, lay 0.5 eV lower in the search.", "At charge −1, a start in which the vacancy or its H went to another place or bonding lay 1.1 eV lower in the search.", "At charge −1, the film doesn't go back once the defect is undone, but in r²SCAN stays 0.94 eV over where it began."], "note_on_the_runs": "A run of rough relaxations has up to four, with the time of all and the steps of the longest.", "run_times": ["rough r²SCAN relaxations of a search, in our DFT code, 14 runs (177 atoms): 32 to 524 s each on 8 vCPUs (AMD EPYC).", "relaxations with a learned potential, and not DFT (177 atoms): 7 s on one shared H100.", "rough r²SCAN relaxations of a search, in our DFT code, 40 runs (177 atoms): 198 to 3,208 s each on 4 vCPUs (AMD EPYC, AMD EPYC 9755, Intel Xeon).", "r²SCAN relaxation and single point, in our DFT code, 5 runs (177 atoms): 300 to 934 s each on 8 vCPUs (AMD EPYC, AMD EPYC 9755, Intel Xeon).", "single points in HSE06, DD-PBE0, HISS, with the search for lower states, in our DFT code, 2 runs (177 atoms): 40 to 43 s each on one H200.", "HSE06 relaxation and single point, in our DFT code, 2 runs (177 atoms): 21 to 27 s each on one H200.", "r²SCAN force constants by finite differences, in our DFT code, 3 runs (177 atoms): 296 to 409 s each on 8 vCPUs (AMD EPYC, AMD EPYC 9755).", "single points in HSE06, DD-PBE0, HISS, with the search for lower states, in our DFT code, 2 runs (177 atoms): 49 to 184 s each on one H100.", "HSE06 relaxation and single point, in our DFT code, 2 runs (177 atoms): 32 to 99 s each on one H100.", "the molecule O₂ in each method, in our DFT code (2 atoms): 82 s on one H200.", "the molecule H₂ in each method, in our DFT code (2 atoms): 65 s on one H200.", "single points in r²SCAN, HSE06, DD-PBE0, HISS, with the search for lower states, in our DFT code (177 atoms): 156 s on one H200.", "single points in HSE06, with the search for lower states, in our DFT code (177 atoms): 43 s on one H200."]}